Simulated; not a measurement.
{"formula": "SrNiO3", "space_group": "P6_3/mmc", "property": "orbital make-up of the electronic states", "method": {"name": "r²SCAN+U (U = 2.4 eV on Ni), with Löwdin's projections of the states", "program": "our DFT code", "known_error": "In our tests on eleven compounds of Cr to Ni, VASP's U, which acts on other orbitals than our DFT code's, gave the d states 1 to 9 points more of the valence edge, in one made the lowest empty state another band's, and moved the d states' centre up by up to 0.4 eV and the anion's p down by up to 0.6 in the five where those were compared, while another choice of orbitals often changes a share by 10 to 60% of itself."}, "notes": ["Our DFT code projects the states on free atoms' orbitals, made orthogonal by Löwdin's method, and our own script averages over energy, so counts and shares are approximate.", "A shell's centre is the mean energy of the middle 80% of its filled states, over all its element's atoms, and its marks are the means around their 10% and 90% points. Its count includes its share of the bonds, so a formally empty shell has one too.", "What a shell has below the lowest energy that is counted, as in the 2s bands of N, O and F, is left out, so its count can be short.", "Energies are from the valence-band top, and states are counted down to −12 eV. A shell may have gaps between its marks, so its centre is a mean and needn't be a level. Weight in a distant band can pull a mark far out, and the centre too.", "The U lowers the filled states of the shell that it acts on and raises the empty ones, so these figures depend on its size.", "The shares of the highest filled and the lowest empty state are means over any states that are degenerate with them. Those within 0.3 eV can differ, since a flatter band nearby can outweigh that state.", "The rest of the states lies in shells that aren't named, such as most elements' outer s, or in no orbital, as between the atoms. Most metals' empty p shells aren't projected on, so their neighbours' counts and shares take in part of that weight.", "The empty d shell of Sr is projected on for the shares, and not for the counts.", "The d shell of Sr is wide enough to take in part of the neighbours' states, so its weight in the filled states can be too high.", "The remaining notes are on the crystal's structure and ground state.", "In a compound of low-spin Fe, Co or Ni without moments, the gap in r²SCAN+U can be too wide as well as too narrow."], "caution": "The crystal's structure or ground state is in some doubt; see the notes after the results.", "structure": {"cell": {"a": 5.379, "c": 4.734}, "sites": [["Sr", "2c", "1/3", "2/3", 0.25], ["Ni", "2a", 0, 0, 0], ["O", "6h", 0.8459, 0.6918, 0.25]], "relaxed_in": "r²SCAN+U (U = 2.4 eV on Ni)", "starting_structure": "a calculated one from the Materials Cloud three-dimensional crystals database, as copied in the data set Massive Atomic Diversity"}, "values": {"filled_shells": {"Ni 3d": {"electrons_per_atom": 8.0, "centre_eV": -3.77, "lower_mark_eV": -5.7, "upper_mark_eV": -1.2}, "O 2p": {"electrons_per_atom": 5.0, "centre_eV": -2.41, "lower_mark_eV": -5.1, "upper_mark_eV": -0.5}}, "shares_within_0.3_eV_of_the_valence_band_top_percent": {"O 2p": 92, "Ni 3d": 7, "Sr 4d": 1, "the rest": 1}, "shares_within_0.3_eV_of_the_conduction_band_bottom_percent": {"Ni 3d": 46, "O 2p": 46, "Sr 4d": 3, "the rest": 4}, "shares_of_the_highest_filled_state_percent": {"O 2p": 99, "the rest": 1}, "shares_of_the_lowest_empty_state_percent": {"Ni 3d": 48, "O 2p": 41, "Sr 4d": 5, "the rest": 6}}, "ground_state": {"method": "r²SCAN+U", "program": "our DFT code", "energy_above_hull_meV_per_atom": 17, "magnetic_order": "none"}, "notes_on_the_results": {"notes": ["The remaining notes are on the crystal's structure and ground state.", "The crystal lies 17 meV per atom above another structure of this formula, one from our own calculations in space group Pnma."]}, "run_times": {"this_property": ["Our DFT code, r²SCAN+U single point with density of states, 2 runs (10 atoms, 6×6×6 k-mesh, 12×12×12 k-mesh for the density of states): 6 to 10 s each on 16 vCPUs.", "Of these, the runs added for the analysis of the shells used 2.7 vCPU-minutes.", "Of these, the runs added for the analysis of the band edges used 96 vCPU-seconds."]}}